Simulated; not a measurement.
{"formula": "Y2Cu3Au", "space_group": "Fmmm", "property": "Bader charges", "method": {"name": "r²SCAN, with Bader's analysis of the density", "program": "our DFT code", "known_error": "In our tests on over 100 crystals, our DFT code's and VASP's mean charges of an element differed by 0.01 e in the median, and by about 0.3 e at most, in perchlorates, where our DFT code's match a calculation with all the electrons."}, "notes": ["A Bader charge is not an oxidation state: in a salt it's usually smaller, and in an alloy it also counts how the atoms share the space.", "Our own script averages the atoms' charges, and gives any maximum of the density on a bond between two like atoms of a non-metal or metalloid to those atoms.", "Electrons between the atoms, as in an electride, count as an atom's unless the density has a maximum there.", "The values leave out spin–orbit coupling."], "structure": {"cell": {"a": 7.122, "b": 8.633, "c": 14.931}, "sites": [["Y", "8f", 0.25, 0.25, 0.25], ["Y", "8g", 0.2484, 0, 0], ["Cu", "8i", 0, 0, 0.161], ["Cu", "16m", 0, 0.2419, 0.0807], ["Au", "8i", 0, 0, 0.3331]], "relaxed_in": "r²SCAN", "starting_structure": "a calculated one from the Alexandria database"}, "values": {"mean_charges_e": {"Y": 1.73, "Cu": -0.67, "Au": -1.45}, "mean_basin_volumes_Å3": {"Y": 15.6, "Cu": 18.8, "Au": 27.2}}, "ground_state": {"method": "r²SCAN", "program": "our DFT code", "energy_above_hull_meV_per_atom": 47, "magnetic_order": "none"}, "run_times": {"this_property": ["Our DFT code, r²SCAN single point with Bader charges (12 atoms, 384 k-points): 83 s on 4 vCPUs (Intel Xeon)."]}}